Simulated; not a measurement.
{"formula": "CsSc(SeO3)2", "space_group": "Pnma", "property": "relaxed structure and ground state", "method": {"name": "r²SCANh", "program": "dft", "in_general": "The crystal is relaxed with density functional theory in a plane-wave PAW code, using r²SCANh, a hybrid of r²SCAN with a tenth of exact exchange, with spin. DFT starts from a learned potential's guess (PET-MAD or PET-OMat) where that lies near the starting structure, and from the starting structure too where the guess goes far. A few collinear magnetic orders are tried wherever a moment survives, and the relaxation keeps the starting symmetry unless such an order lowers it. All this is at 0 K, for perfectly ordered crystals, without zero-point energy, spin–orbit coupling, a Hubbard U or long-range dispersion forces. Here r²SCAN relaxes each crystal first and searches its magnetic orders. r²SCANh then relaxes it again on a coarser k-mesh, and its energy is corrected to the usual mesh by the change that r²SCAN shows between the two. That leaves an error of about 2 meV per atom in an insulator, and up to 20 in a metal. Where both functionals give a crystal no moments and a gap of over 0.15 eV, and r²SCAN shows that the coarser mesh displaces its structure, that is corrected in the same way."}, "values": {"volume_Å3_per_atom": 17.32, "density_g_per_cm3": 4.14, "formation_energy_eV_per_atom": -1.893, "band_gap_eV": 5.64, "least_direct_gap_eV": 5.67, "magnetic_order": "none"}, "structure": {"cell": {"a": 17.589, "b": 5.617, "c": 7.013}, "sites": [["Cs", "4c", 0.1059, 0.25, 0.1296], ["Sc", "4c", 0.3704, 0.25, 0.1454], ["Se", "4c", 0.0315, 0.25, 0.6088], ["Se", "4c", 0.2506, 0.25, 0.5827], ["O", "4c", 0.3144, 0.25, 0.4032], ["O", "4c", 0.4352, 0.25, 0.885], ["O", "8d", 0.0526, 0.0145, 0.7504], ["O", "8d", 0.1953, 0.0173, 0.5208]], "relaxed_in": "r²SCANh", "starting_structure": "a measured one from the Crystallography Open Database", "before_relaxation": {"space_group": "Pnma", "cell": {"a": 17.48, "b": 5.604, "c": 6.992}, "sites": [["Cs", "4c", 0.1062, 0.25, 0.1306], ["Sc", "4c", 0.3698, 0.25, 0.1471], ["Se", "4c", 0.0311, 0.25, 0.6101], ["Se", "4c", 0.2518, 0.25, 0.5848], ["O", "4c", 0.3151, 0.25, 0.407], ["O", "4c", 0.4344, 0.25, 0.8851], ["O", "8d", 0.0524, 0.0128, 0.7529], ["O", "8d", 0.1965, 0.0184, 0.5241]]}}, "measured": ["Measured at 298 K: a = 17.480 Å, b = 5.604 Å and c = 6.992 Å (Song and Ok, Inorganic Chemistry, 2015; COD 4342921). The relaxed volume is 1.2% larger. In the measured cell, the relaxed fractional coordinates put every atom within 0.04 Å of its measured place."], "notes_on_the_results": {"notes": ["Relaxed CsSc(SeO₃)₂: space group Pnma, 40 atoms in the primitive cell, 17.32 Å³ per atom, 4.14 g/cm³", "Neighbours: Cs has 12 O at 3.11 to 3.88 Å and 4 Se (1 at 3.61, 2 at 3.79 and 1 at 3.88 Å) [3 more Se at 4.07 to 4.13 Å]. Sc has 6 O at 2.06 to 2.15 Å [ScO₆ octahedron, angles 86 to 96°]. Se1 has 3 O (1 at 1.69 and 2 at 1.70 Å) and 1 Cs at 3.61 Å. Se2 has 3 O at 1.69 Å and 2 Cs at 3.79 Å. O1 and O2 have 1 Se at 1.69 Å, 1 Sc at 2.06 to 2.15 Å (Se–O–Sc 121 to 167°) and 2 Cs at 3.41 to 3.52 Å. O3 has 1 Se at 1.70 Å, 1 Sc at 2.14 Å (Se–O–Sc 119°) and 2 Cs at 3.11 and 3.27 Å. O4 has 1 Se at 1.69 Å, 1 Sc at 2.09 Å (Se–O–Sc 140°) and 2 Cs at 3.42 and 3.88 Å.", "Formation energy: −1.893 eV per atom, from bcc Cs (space group Im-3m), hcp Sc (space group P6_3/mmc, ferromagnetic in the lowest state that our search found in r²SCANh, unlike the real metal; the moments lower it by about 75 meV per atom), trigonal Se (space group P3_121) and O₂ molecules.", "Magnetism: no moments.", "r²SCAN had relaxed the crystal to 17.41 Å³ per atom.", "Band gap (r²SCANh): 5.64 eV, indirect, from a point near k = (0, 0.25, 0.27) to the zone-boundary point k = (0, 0.5, 0.5). The least direct gap is 5.67 eV, at the zone-boundary point k = (0, 0.5, 0.5). On this structure r²SCAN's gap is 4.78 eV, and its least direct gap is 4.81 eV. Here k is in the reciprocal axes of the conventional cell."]}, "run_times": {"this_calculation": ["The learned potential PET-MAD, first guess at the structure, which DFT may not use (40 atoms): 14 s on 4 vCPUs (AMD EPYC).", "r²SCAN single point, 3 runs (40 atoms): from 13 s (72 k-points) to 18 s (16 k-points, spin-polarised) on 16 vCPUs, summing to 46 s.", "r²SCAN single point (40 atoms, 9 k-points): 18 s on 4 vCPUs (Intel Xeon).", "r²SCAN relaxation (40 atoms, 16 k-points, 5 steps): 15 s on 16 vCPUs (AMD EPYC).", "r²SCANh relaxation (40 atoms, 9 k-points, 6 steps): 3.5 min on 16 vCPUs (Intel Xeon).", "r²SCAN single point with band energies, 5 runs (40 atoms, 16 k-points): from 13 s (bands at 22 k-points) to 26 s (bands at 10 k-points) on 16 vCPUs, summing to 1.7 min.", "r²SCANh single point with band energies (40 atoms, 12 k-points, bands at 4 k-points): 63 s on 32 vCPUs (AMD EPYC).", "Together these used 2.3 vCPU-hours."]}}